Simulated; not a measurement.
{"formula": "RbSmO2", "space_group": "R-3m", "property": "relaxed structure and formation energy", "method": {"name": "r²SCAN", "program": "our DFT code", "known_error": "On compounds of trivalent lanthanides with 4f in the core in our tests, it missed measured volumes by 1.5% and five formation enthalpies by 0.1 eV per atom on average. Its competing phases and elements may have used any of our builds. Put on one zero, their energies agreed within 0.13 meV per atom in nine of ten, but about one magnetic run in fifty ended in another state."}, "notes": ["A learned potential took the relaxation's first steps, and DFT finished it. No distortion of lower symmetry was looked for, except any that an order of spins or orbitals brings, so the crystal may be unstable against one.", "The hull is built from a list of measured and predicted phases of these elements, in the same method. Most of those were relaxed by a learned potential and then loosely by DFT, which in a few left the potential's cell as it was.", "The formation energy is relative to bcc Rb, rhombohedral Sm and O₂ molecules.", "Sm is calculated as trivalent, with its 4f electrons held in the core, so their moment and levels are left out. Its PAW file is pslibrary's, regenerated with an added f projector that was set by agreement with VASP.", "Holding 4f in the core leaves false steps in formation energy from one lanthanide to the next. In our tests against measurement, and relative to La₂O₃, the sesquioxides in plain r²SCAN are bound too weakly by 0.4 eV for each Pr, 0.25 for Nd and 0.1 for Sm, and too strongly by up to 0.1 for Tb to Er and 0.2 for Tm. Gd's and Lu's, with 4f in the valence, are 0.15 and 0.2 too weak on that scale. The steps are smaller in alloys. The energy above the hull mostly cancels these steps. A frozen 4f shell overstates the lanthanides' contraction. In our r²SCAN tests against measured cells, insulators' volumes were typically 2% too large with Pr or Nd and 1 to 2% too small with Dy to Tm, against 0.5% too large with Y, La or Lu. Sm's empty 4f level may really lie below the conduction band, and narrow the gap.", "The gap in r²SCAN is usually too narrow, unless a real 4f level lies inside it."], "caution": "Some of these results are doubtful; see the notes after them.", "values": {"formation_energy_eV_per_atom": -2.862, "energy_above_hull_meV_per_atom": 0, "band_gap_eV": 3.93, "gap_is_direct": false, "least_direct_gap_eV": 4.04, "density_g_per_cm3": 6.12, "volume_Å3_per_atom": 18.16, "magnetic_order_without_4f_moments": "none", "dimensions_of_bonding": 3, "is_polar": false, "nearest_neighbours_Å": {"Sm–O": 2.38, "Rb–O": 2.94}, "neighbours": {"Rb": "6 O at 2.94 Å", "Sm": "6 O at 2.38 Å [SmO₆ octahedron, angles 82 to 98°]", "O": "3 Sm at 2.38 Å and 3 Rb at 2.94 Å"}, "shortest_distances_of_other_pairs_Å": {"Rb–Rb": 3.58, "Sm–Sm": 3.58, "Rb–Sm": 3.87}, "lowest_mixture_of_other_formulas": [{"formula": "Sm2O3", "space_group": "Ia-3", "share_of_atoms": 0.5, "formation_energy_eV_per_atom": -3.729, "structure_is_from": "the Materials Project"}, {"formula": "Rb5SmO4", "space_group": "Pmmn", "share_of_atoms": 0.5, "formation_energy_eV_per_atom": -1.773, "structure_is_from": "Alexandria"}], "energy_above_that_mixture_meV_per_atom": -111}, "measured": ["Measured at an unlisted temperature: a = 3.595 Å and c = 19.550 Å (Brunn and Hoppe, Zeitschrift für anorganische und allgemeine Chemie 417, 213, 1975; COD 1534330). The relaxed volume is 0.4% smaller. In the measured cell, the relaxed fractional coordinates put every atom within 0.14 Å of its measured place.", "Measured: volume 18.23 Å³/atom (diffraction)."], "structure": {"cell": {"a": 3.582, "c": 19.619}, "sites": [["Rb", "3a", 0, 0, 0], ["Sm", "3b", 0, 0, 0.5], ["O", "6c", 0, 0, 0.2267]], "relaxed_in": "r²SCAN", "before_relaxation": {"source": "a measured one from the Crystallography Open Database", "space_group": "R-3m", "cell": {"a": 3.595, "c": 19.55}, "sites": [["Rb", "3a", 0, 0, 0], ["Sm", "3b", 0, 0, 0.5], ["O", "6c", 0, 0, 0.22]]}}, "notes_on_the_results": {"notes": ["Through its 6 O, Sm shares edges with 6 Sm. That count leaves out Rb.", "Another structure of this formula, one built by analogy with a form of CsSmO₂, in space group P6_3/mmc, lies 1 meV per atom below the crystal, which counts as a tie, and has nearly the same volume.", "The relaxed crystal is itself among the listed phases, one from the Materials Project, and the Materials Project or the COD lists a sample in its space group.", "No moments survive from a start with parallel spins.", "The band gap is indirect, from Γ to the zone-boundary point k = (0, 0.5, 1). The least direct gap lies at the zone-boundary point k = (0, 0.5, 1). Here k is in the reciprocal axes of the conventional cell."]}, "run_times": {"relaxation_and_ground_state": ["Our DFT code, r²SCAN single point, 2 runs (4 atoms): 3 s (196 k-points, spin-polarised) and 6 s (578 k-points) on 4 vCPUs (AMD EPYC).", "Our DFT code, r²SCAN relaxation (4 atoms, 196 k-points, 4 steps): 7 s on 4 vCPUs (AMD EPYC).", "Our DFT code, r²SCAN single point with band energies, 3 runs (4 atoms, 196 k-points): from 5 s (bands at 19 k-points) to 7 s (bands at 99 k-points) on 4 vCPUs (AMD EPYC), summing to 18 s.", "Together these used 2.3 vCPU-minutes."]}}